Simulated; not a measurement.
{"formula": "TaFeRhZn", "space_group": "F-43m", "property": "magnetocrystalline anisotropy and orbital moments", "method": {"name": "r²SCAN with spin–orbit coupling, in the projected form, by second variation, summed by tetrahedra", "program": "dft", "known_error": "On 20 ferromagnetic metals in our tests, given their measured structures and orders, it had the measured easy direction for 16 and the anisotropy constant within a factor of two for 10, but another order can reverse its sign. r²SCAN has no unique form for spins that can tilt. On 60 random magnets with small cells, in the DFT code but with smearing, older PAW data and coarser k-meshes, the spin–orbit part in its multicollinear form, which we trust less, differed from the projected form's by a median of 21%, and had the other sign for 6. In the projected form, second variation came within 10% of self-consistent runs for 56 of the 58 of those that had both."}, "notes": ["With so heavy an element, second variation can be a third off a self-consistent result.", "The anisotropy is for 0 K, and includes the dipolar energy. We haven't tested the orbital moments against measurements.", "The remaining notes are on the crystal's structure and ground state.", "r²SCAN puts the magnetic metals Cr, Fe and Co too low in energy beside many of their compounds, so one that has been made can seem unstable, most of all where that element is among its competing phases.", "r²SCAN can give a metal moments that are too large, or that the real one lacks, and can choose the wrong order."], "caution": "The crystal's structure or ground state is in some doubt; see the notes after the results.", "values": {"anisotropy_constant_MJ_per_m3": -0.87, "anisotropy_energy_meV_per_magnetic_atom": -0.3, "easy_plane_at_right_angles_to": "c", "direction_is_clear_of_the_k_point_error": true, "orbital_moments_μB": {"spins along c": {"Fe": 0.061, "Rh": 0.028}, "spins along a": {"Fe": 0.043, "Rh": 0.013}}}, "structure": {"cell": {"a": 6.065}, "sites": [["Ta", "4a", 0, 0, 0], ["Fe", "4c", 0.25, 0.25, 0.25], ["Rh", "4d", 0.75, 0.75, 0.75], ["Zn", "4b", 0.5, 0.5, 0.5]], "relaxed_in": "r²SCAN", "starting_structure": "a calculated one from the Open Quantum Materials Database"}, "ground_state": {"method": "r²SCAN", "program": "dft", "energy_above_hull_meV_per_atom": 98, "magnetic_order": "antiferromagnetic"}, "notes_on_the_results": {"notes": ["In the calculated order, spins are opposed in 2/3 of the Fe–Fe pairs at 4.29 Å and in none at 6.06 Å. The real crystal's pattern can be another.", "Spin–orbit coupling is added to the collinear state by second variation. In r²SCAN the spin moments within atomic spheres are Fe ±2.01, Rh ±0.24 μB.", "The spins lie in the plane at right angles to c. Along c they cost 0.302 meV per magnetic atom more, so K = −0.87 MJ/m³, to within about 0.26 from the k-points and how they are summed. The order has less symmetry than the crystal, and this is for the domain whose spins are reversed by the shortest step along [011] and kept by that along [110].", "In meV per magnetic atom, the energy along a less that along c is made of −0.47 from spin–orbit coupling in second variation with smearing, +0.18 from removing the smearing and −0.02 from the dipolar fields between the atoms (without a sample's shape). Half the change in each element's spin–orbit energy is Ta −0.52, Fe +0.26, Rh −0.23, Zn +0.04. That splits what two elements cause together equally between them, and would add up to the first part if second order were exact.", "Orbital moments are means over a site's atoms, projected on orthogonalised (Löwdin) atomic orbitals, in second variation, and positive where parallel to the atom's spin.", "The dipolar part is summed over the spin density of the run without spin–orbit coupling. It leaves out each atom's field on itself, taking an atom to be all the points that lie nearest to it. With touching spheres as the atoms, it would be −0.015 meV per magnetic atom, in place of −0.016.", "In its projected form, r²SCAN sees the spin density only along the direction that is being tested, so a tilt of the spins away from that direction has no exchange field.", "The finest k-mesh has 11,664 points. The directions' energies are summed on it by tetrahedra, which have no smearing but converge more slowly with the k-mesh. The density, the spin and orbital moments and the elements' shares have a Gaussian smearing of 0.1 eV. The PAW data and the cutoff, of 561 eV, are the defaults of the DFT code.", "The remaining notes are on the crystal's structure and ground state.", "In its magnetic order, a distortion strains the crystal by up to 1.1%, which is averaged out in the structure that is given."]}, "run_times": {"this_property": ["r²SCAN single point (8 atoms, 432 k-points, spin-polarised): 73 s on 4 vCPUs (Intel Xeon).", "NumPy and SciPy, dipolar sum over the spin density: 5 s on 4 vCPUs (Intel Xeon).", "r²SCAN single point with force-theorem magnetic anisotropy, continued from the converged state, 2 runs (8 atoms, 432 k-points, spin-polarised): 12 min (3,456-point k-mesh for the non-self-consistent bands) and 26 min (11,664-point k-mesh for the non-self-consistent bands) on 4 vCPUs (Intel Xeon).", "Together these used 2.6 vCPU-hours."]}}